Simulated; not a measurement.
{"formula": "Ti4Zn2N", "space_group": "Fd-3m", "property": "Bader charges", "method": {"name": "r²SCAN, with Bader's analysis of the density", "program": "our DFT code", "known_error": "In our tests on over 100 crystals, our DFT code's and VASP's mean charges of an element differed by 0.01 e in the median, and by about 0.3 e at most, in perchlorates, where our DFT code's match a calculation with all the electrons."}, "notes": ["Sites are numbered by element in the order of the structure's list, and are given only where an element's atoms differ by 0.05 e or more.", "A Bader charge is not an oxidation state: in a salt it's usually smaller, and in an alloy it also counts how the atoms share the space.", "Our own script averages the atoms' charges, and gives any maximum of the density on a bond between two like atoms of a non-metal or metalloid to those atoms.", "Electrons between the atoms, as in an electride, count as an atom's unless the density has a maximum there."], "values": {"mean_charges_e": {"Ti": 1.12, "Zn": -1.3, "N": -1.87}, "charges_of_unlike_sites_e": {"Ti1": 0.89, "Ti2": 1.2}, "mean_basin_volumes_Å3": {"Ti": 11.7, "Zn": 18.9, "N": 12.0}}, "structure": {"origin_choice": 2, "cell": {"a": 11.553}, "sites": [["Ti", "16c", 0, 0, 0], ["Ti", "48f", 0.4445, 0.125, 0.125], ["Zn", "32e", 0.2127, 0.2127, 0.2127], ["N", "16d", 0.5, 0.5, 0.5]], "relaxed_in": "r²SCAN", "starting_structure": "a calculated one from the Alexandria database"}, "ground_state": {"method": "r²SCAN", "program": "our DFT code", "energy_above_hull_meV_per_atom": 83, "magnetic_order": "none"}, "run_times": {"this_property": ["Our DFT code, r²SCAN single point with Bader charges (28 atoms, 6×6×6 k-mesh): 66 s on 4 vCPUs (Intel Xeon)."]}}